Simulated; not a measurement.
{"formula": "Sr6Cr2RuO12", "space_group": "C2/m", "property": "surface energy and work function", "of": {"face": "(0 0 1)", "termination": "3 O, with 3 Sr at 0.15 Å beneath it as cut"}, "method": {"name": "r²SCAN on a slab", "program": "dft", "known_error": "In our r²SCAN tests on four faces of Fe and Ni, work functions were 0.25 to 1.0 eV too low, and Fe's mean surface energy matched measurement; other magnets' are untested."}, "notes": ["The slab was started in the crystal's magnetic order, and no other was tried at the face.", "The surface stress is rough: in our test on one face of a metal, it went from 0.8 to 1.9 N/m with the mesh and the thickness.", "The moments are sizes, for each element's outermost atoms, however deep those lie. Each is within a sphere whose radius is about 0.4 of its atom's shortest bond, so a change in that bond at the face changes the value by that alone.", "The cut breaks 13.8 Sr–O (2.46 to 2.49 Å) bonds per nm², for the two new faces together.", "The slab's atoms weren't shaken in DFT, so any distortion that orders the orbitals at the face may have been missed. In our tests with a U on six faces whose ions have a choice of orbitals, shaking lowered two surface energies, by 12 and 23%.", "The slab is bare and stoichiometric. A learned potential (PET-OMat) chose its cut and starting positions, from which r²SCAN relaxed it. A reconstruction may have been missed, and no other thickness was tried.", "The remaining notes are on the crystal's structure and ground state.", "Without a U, r²SCAN can turn an insulating oxide or halide with moments into a metal.", "r²SCAN can give a metal moments that are too large, or that the real one lacks, and can choose the wrong order."], "caution": "Some of these results are doubtful; see the notes after them.", "values": {"surface_energy_J_per_m2": 0.74, "work_function_eV": 2.9, "tensile_surface_stress_averaged_over_directions_N_per_m": 0.9, "outer_atoms_move_out_from_slab_middle_A": {"O": -0.03}, "moment_within_spheres_of_topmost_atoms_μB": {"Cr": 1.88, "Ru": 1.36}, "their_moment_within_spheres_in_the_crystal_μB": {"Cr": 1.86, "Ru": 1.35}}, "structure": {"cell": {"a": 16.181, "b": 5.393, "c": 6.891, "beta": 113.02}, "sites": [["Sr", "4i", 0.1213, 0, 0.7099], ["Sr", "4i", 0.2186, 0, 0.2937], ["Sr", "4i", 0.451, 0, 0.7048], ["Cr", "4i", 0.3321, 0, 0.9995], ["Ru", "2a", 0, 0, 0], ["O", "4e", 0.25, 0.25, 0], ["O", "4i", 0.0525, 0, 0.3171], ["O", "4i", 0.2798, 0, 0.6832], ["O", "4i", 0.3858, 0, 0.3177], ["O", "8j", 0.0842, 0.2523, 1.0002]], "relaxed_in": "r²SCAN", "starting_structure": "a guess, made by putting other elements into another crystal's structure, and relaxing or resizing it with learned potentials", "slab": {"atoms": 42, "thickness_A": 12.7, "surface_cell": {"a": 5.39, "b": 8.53, "gamma": 71.6}}}, "ground_state": {"method": "r²SCAN", "program": "dft", "energy_above_hull_meV_per_atom": 3, "magnetic_order": "ferrimagnetic", "kind_of_order_is_decided_in_this_method": false}, "notes_on_the_results": {"notes": ["In r²SCAN+U (U = 1 eV on Cr) the crystal has a gap of 0.16 eV. Here it's relaxed and cut without the U, which our slabs keep only for closed shells, or for magnets with a clear gap. The slab's d or f electrons may still have settled in other orbitals than the crystal's, which isn't checked directly.", "The remaining notes are on the crystal's structure and ground state.", "The magnetic order is undecided, since the lowest states are too close to rank with confidence.", "The ground state's Fermi level lies about 0.3 eV below a gap of about 0.5 eV, with 1 hole between them for every 21 atoms.", "The ground state leaves out spin–orbit coupling, which is strong on Ru, and can change or remove the moments, and with them the order and any gap."]}, "run_times": {"this_property": ["The learned potential PET-OMat, first guess at the structure, which DFT may not use (21 atoms): 9 s on 4 vCPUs (AMD EPYC).", "The learned potential PET-OMat, screening and relaxations of candidate slabs, 4 runs: from 77 s (at most 96 atoms, 1 face) to 6.7 min (at most 96 atoms, 16 faces) on 16 vCPUs (AMD EPYC), summing to 12 min.", "r²SCAN relaxation in a fixed cell, 3 runs (spin-polarised, cell with vacuum): from 94 s (42 atoms, 49 k-points, 7 steps) to 13 min (63 atoms, 30 k-points, 11 steps) on 16 vCPUs, summing to 17 min.", "r²SCAN single point, 6 runs (spin-polarised): from 75 s (21 atoms, 11×11×11 k-mesh) to 9.0 min (63 atoms, 56 k-points, cell with vacuum) on 16 vCPUs, summing to 27 min.", "r²SCAN single point with band energies (42 atoms, 88 k-points, bands at 22 k-points, spin-polarised, cell with vacuum): 8.5 min on 16 vCPUs (Intel Xeon).", "Together these used 17 vCPU-hours.", "These runs were for 3 cuts of its faces together."]}}